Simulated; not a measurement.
{"formula": "CeFe4P12", "space_group": "Im-3", "property": "relaxed structure and ground state", "method": {"name": "B3LYP", "program": "dft", "in_general": "The crystal is relaxed with density functional theory in a plane-wave PAW code, using B3LYP, a hybrid functional that was fitted to molecules, with a fifth of exact exchange, with spin. DFT starts from a learned potential's guess (PET-MAD or PET-OMat) where that lies near the starting structure, and from the starting structure too where the guess goes far. A few collinear magnetic orders are tried wherever a moment survives, and the relaxation keeps the starting symmetry unless such an order lowers it. All this is at 0 K, for perfectly ordered crystals, without zero-point energy, spin–orbit coupling, a Hubbard U or long-range dispersion forces. Here r²SCAN relaxes each crystal first and searches its magnetic orders. B3LYP then relaxes it again on a coarser k-mesh, and its energy is corrected to the usual mesh by the change that r²SCAN shows between the two. In HSE06, where we tested it, that leaves an error of about 2 meV per atom in an insulator, and up to 20 in a metal. Where both functionals give a crystal no moments and a gap of over 0.15 eV, and r²SCAN shows that the coarser mesh displaces its structure, that is corrected in the same way.", "caveats": ["Elemental Ce has several states of the f electrons in B3LYP, and we haven't checked that the lowest is found. So a formation energy is less sure than usual."]}, "notes": ["Ce's 4f electrons are in the valence. Functionals often place such levels poorly, and we haven't tested B3LYP on them.", "B3LYP began from r²SCAN's result, and ran on a coarser k-mesh. Its energy is corrected to the usual mesh by the change that r²SCAN shows between the two, which in a metal leaves it uncertain by 5 to 20 meV per atom.", "Elemental Ce has several states of the f electrons in B3LYP, and we haven't checked that the lowest is found. So a formation energy is less sure than usual."], "caution": "Some of these results are doubtful; see the notes after them.", "values": {"volume_Å3_per_atom": 14.36, "density_g_per_cm3": 5.0, "formation_energy_eV_per_atom": -0.353, "magnetic_order": "ferrimagnetic", "net_spin_moment_μB_per_formula_unit": 0.06, "largest_atomic_spin_moment_μB": 0.88}, "structure": {"cell": {"a": 7.875}, "sites": [["Ce", "2a", 0, 0, 0], ["Fe", "8c", 0.25, 0.25, 0.25], ["P", "24g", 0, 0.1477, 0.3541]], "relaxed_in": "B3LYP", "starting_structure": "a calculated one from the Materials Project", "before_relaxation": {"space_group": "Im-3", "cell": {"a": 7.751}, "sites": [["Ce", "2a", 0, 0, 0], ["Fe", "8c", 0.25, 0.25, 0.25], ["P", "24g", 0, 0.1509, 0.3515]]}}, "notes_on_the_results": {"notes": ["Relaxed CeFe₄P₁₂: space group Im-3, 17 atoms in the primitive cell, 14.36 Å³ per atom, 5.00 g/cm³", "Neighbours: Ce has 12 P at 3.02 Å and 8 Fe at 3.41 Å [distorted CeP₁₂ icosahedron]. Fe has 6 P at 2.28 Å and 2 Ce at 3.41 Å [FeP₆ octahedron, angles 82 to 98°]. P has 2 Fe at 2.28 Å, 2 P at 2.30 and 2.33 Å and 1 Ce at 3.02 Å. The shortest Fe–Fe distance is 3.94 Å.", "Formation energy: −0.353 eV per atom, from double hcp Ce (space group P6_3/mmc, ferromagnetic in the lowest state that our search found in B3LYP; B3LYP puts this form 18 meV per atom lower than fcc Ce), ferromagnetic bcc Fe (space group Im-3m) and black P (space group Cmce; measured enthalpies usually start from red P or else from white P, which lies higher).", "Magnetism: ferrimagnetic, with a net moment of 0.06 μB per formula unit (μ₀M = 0.003 T). The moments within atomic spheres, whose radii are about 0.4 of each atom's shortest bond and so grow with it, are Ce 0.88, Fe −0.20 μB. They are largely cancelled by an opposed spin that is spread over the other atoms and between them. r²SCAN gives smaller moments or none. These came from a start with parallel high spins in B3LYP, which ended 6 meV per atom below its run from r²SCAN's state, before any atom moved. Opposed spins of that size weren't tried, so they may lie lower.", "The d or f electrons can settle in several states. Started with a U on them, they end 6 meV per atom lower than from the usual start, before B3LYP moves any atom, and that state is given. The U itself isn't in the result. In a metal so small a difference may come from the coarse k-mesh, so the other state may be the lower.", "r²SCAN had relaxed the crystal to 13.75 Å³ per atom.", "Band gap (B3LYP): not settled. The run ends with no gap, but an unscreened hybrid keeps a slight overlap of bands that its start had, so a gap of a few tenths of an eV isn't ruled out."]}, "run_times": {"this_calculation": ["r²SCAN single point, 8 runs (17 atoms): from 17 s (32 k-points) to 83 s (6×6×6 k-mesh, spin-polarised) on 4 vCPUs, summing to 5.7 min.", "r²SCAN relaxation (17 atoms, 5×5×5 k-mesh, 4 steps): 13 s on 16 vCPUs (AMD EPYC).", "B3LYP single point, 3 runs (17 atoms, 32 k-points): from 28 s to 2.0 min (spin-polarised) on 16 vCPUs (AMD EPYC), summing to 4.0 min.", "PBEsol+U single point, 3 runs (17 atoms, 3×3×3 k-mesh, spin-polarised): 10 to 81 s each on 4 vCPUs (Intel Xeon), summing to 2.0 min.", "PBEsol+U search for the lowest filling of the orbitals (17 atoms, 3×3×3 k-mesh, spin-polarised, light settings): 27 s on 4 vCPUs (Intel Xeon).", "B3LYP relaxation, 2 runs (17 atoms, 32 k-points, 5 steps): 87 s and 3.8 min (spin-polarised) on 16 vCPUs (AMD EPYC).", "Together these used 3.1 vCPU-hours."]}}